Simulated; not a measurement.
{"material": "amorphous SiO₂/largely crystalline HfO₂ with an oxide layer of 50% In and 50% Mo", "family": "dipole layers between amorphous silica and largely crystalline hafnia", "design": {"dopant": "Mo", "codopant": "In", "share": 50}, "added_cations_1e14_per_cm2": {"In": 3.63, "Mo": 3.63}, "method": "Learned potentials made this structure. NEP89 quenched the two films, and PET-MAD relaxed them, and then, with every mass set to 25 u, melted the middle of the stack at 5000 K, held it at 3200 K for 4.5 ps, cooled it to 1400 K in 9 ps and then to 100 K, and relaxed it. r²SCAN at 500 eV (PAW, Γ point, dipole correction) then relaxed it for up to 12 steps, towards 0.12 eV/Å. Atoms tagged 0 stayed where the potentials put them, and those tagged 2 moved as one body. The undoped stacks' and crystalline oxides' values were calculated beforehand in the DFT code, with the same PAW files. A threshold shift is the vacuum step of a blank, which is the same stack with a layer of HfO₂, less this stack's.", "check_against_measurements": "This method missed its check: for six elements, differences between mean shifts were 0.32 V off, where 0.25 was allowed and predicting no change gives 0.44. That supports a large change's direction, and not its size. The other quantities are unchecked. No measured shift was compared for In. No measured shift was compared for Mo.", "limits": "There is no silicon channel, gate metal or fixed charge, and the layer was put at the interface by hand. The potentials have no explicit long-range electrostatics. PET-MAD's energies favour large dipoles more than r²SCAN's do, so it probably exaggerates differences between layers. The slab's free faces can set its gap. The melt's height is fixed by an assumed volume for each oxide, which the added thickness mostly repeats.", "note": "This is one small glass. Its step scatters from glass to glass by 0.6 to 1.2 V, depending on the layer, so only the mean of many is a prediction. A state's shares are as the DFT code divides it among the atoms, and another division would give other shares.", "zero_of_the_shifts": "The blank only adds HfO₂ to HfO₂, which should shift nothing, yet its vacuum step lies 0.26 ± 0.05 V from that of the stack with no layer, for an unknown cause. So the zero of these shifts is unsure by about that much, and those from the blank were mostly more negative than the measured ones. This layer's mean shift is negative from the blank and positive from the stack with no layer, so the calculation doesn't show which way it moves a threshold.", "threshold_shift_of_all_cells_V": {"mean": -0.236, "standard_error": 0.079, "cells": 126, "mean_from_the_stack_with_no_layer": 0.022}, "r2SCAN": {"vacuum_step_hafnia_less_silica_eV": -0.755, "slab_gap_eV": 2.146, "highest_filled_state_shares": {"Si": 0.0, "O": 0.96, "Hf": 0.04, "Mo": 0.0, "In": 0.0}, "lowest_empty_state_shares": {"Si": 0.0, "O": 0.39, "Hf": 0.02, "Mo": 0.46, "In": 0.13}, "threshold_shift_V": -1.098, "largest_force_left_eV_per_angstrom": 0.096, "dopants": {"In": {"effective_coordination_number": 4.02, "oxygen_bond_angstrom": 2.062, "share_of_its_oxygens_on_Si": 0.21, "share_of_its_oxygens_on_Hf": 0.71}, "Mo": {"effective_coordination_number": 3.85, "oxygen_bond_angstrom": 1.791, "share_of_its_oxygens_on_Si": 0.06, "share_of_its_oxygens_on_Hf": 0.65}}, "Si_O_Si_bridges": 46, "oxygens_on_one_Si": 4, "O_O_bonds": 0}, "structure_from_the_learned_potentials": {"cell_angstrom": [10.5, 10.5, 30.0], "elements": "Si Si Si O O O O O Si O O O O O O O O O Si O Si O O O Si O O O O O Si O Si O O Si Si O Si Si Si O O O Si O O O Si O O Si O Si Si O O O O O O O O Si O O O Si Si O Si Si Hf O O Hf Hf O Hf O O O O O O Hf O Hf O Hf Hf O O Hf Hf O O O O Hf O O Hf O O O O Hf Hf Hf O Hf O O O O O Hf O O O O O Hf O Hf Hf O Hf O O O Hf O Hf O O O O O Hf O O O O Mo Mo In O O Mo O In O O O O O O O O O In O O O In Mo O O", "tags": "10100011001001011011010010101011010110001111011001101101000110010101100012212221222112122222121212221112112111221111212111212122111122222121112111111111111111111111111111", "positions_angstrom": [[5.023, 8.081, 11.472], [5.356, 6.507, 5.946], [5.388, 1.844, 9.324], [4.18, 5.397, 5.785], [1.628, 4.806, 5.713], [1.114, 8.47, 7.88], [4.505, 2.814, 10.333], [4.859, 4.288, 12.587], [8.049, 5.33, 6.157], [6.78, 2.412, 8.61], [10.202, 1.142, 12.641], [6.089, 2.103, 6.094], [2.906, 4.525, 8.009], [2.181, 1.717, 13.228], [0.042, 10.028, 6.081], [8.617, 3.068, 11.597], [5.414, 6.852, 12.5], [6.75, 5.894, 5.352], [2.921, 5.618, 9.173], [1.464, 1.144, 10.643], [1.043, 8.726, 6.287], [5.485, 7.928, 9.917], [2.514, 9.02, 5.728], [9.442, 9.755, 8.414], [0.313, 1.7, 9.614], [4.476, 9.098, 7.632], [3.443, 8.398, 11.378], [7.927, 3.803, 6.666], [1.616, 9.759, 12.602], [8.487, 1.21, 6.863], [9.585, 4.08, 10.772], [5.934, 5.196, 14.707], [0.017, 8.71, 9.037], [2.45, 4.31, 11.85], [3.513, 2.834, 6.072], [1.266, 0.829, 12.27], [8.938, 1.461, 11.678], [0.571, 7.324, 5.627], [4.574, 1.642, 6.445], [4.758, 7.742, 8.466], [3.978, 4.055, 11.25], [9.406, 1.076, 10.172], [5.802, 0.604, 10.278], [5.284, 1.336, 12.825], [0.358, 5.767, 6.066], [0.203, 3.285, 9.887], [0.924, 8.915, 10.36], [5.62, 6.753, 7.528], [9.351, 6.058, 8.592], [1.528, 5.77, 9.961], [8.817, 4.998, 9.695], [4.083, 9.208, 6.051], [4.122, 5.3, 10.223], [1.365, 5.516, 11.56], [9.804, 0.37, 7.285], [9.625, 7.416, 9.391], [4.896, 7.964, 5.326], [0.142, 5.61, 7.687], [4.504, 1.344, 8.05], [7.684, 0.602, 12.15], [1.479, 7.002, 12.23], [0.369, 1.413, 7.99], [4.37, 0.25, 5.627], [4.941, 5.636, 13.488], [9.456, 5.36, 5.331], [0.234, 3.776, 20.272], [3.315, 7.041, 8.632], [1.842, 8.485, 11.631], [6.1, 0.39, 11.864], [8.207, 6.273, 7.478], [3.06, 4.377, 6.386], [7.349, 2.369, 7.074], [4.503, 10.479, 20.514], [9.897, 5.26, 24.617], [6.4, 8.067, 24.673], [6.449, 8.062, 18.621], [1.15, 9.218, 24.242], [9.899, 0.01, 24.618], [8.148, 3.967, 24.246], [2.895, 4.083, 20.321], [1.149, 7.748, 22.851], [1.147, 5.224, 22.659], [2.898, 5.26, 24.613], [4.503, 2.27, 15.883], [8.478, 9.201, 18.635], [2.899, 1.384, 23.143], [10.32, 10.137, 16.813], [8.151, 9.217, 24.246], [6.396, 2.817, 24.674], [6.398, 1.381, 23.148], [1.148, 3.968, 24.241], [8.146, 2.496, 22.86], [6.358, 6.45, 21.05], [2.9, 6.634, 23.143], [4.772, 5.264, 20.395], [4.657, 10.473, 22.66], [0.928, 8.498, 14.959], [2.9, 8.07, 24.668], [4.654, 5.224, 22.661], [4.649, 3.968, 24.244], [6.324, 3.956, 20.859], [3.012, 6.482, 20.964], [8.216, 0.322, 17.303], [8.149, 7.747, 22.857], [7.748, 4.363, 16.409], [6.328, 9.895, 17.354], [8.148, 5.221, 22.663], [6.545, 2.518, 19.443], [4.664, 0.591, 17.249], [5.666, 3.758, 16.574], [4.651, 7.748, 22.855], [9.896, 1.382, 23.146], [4.066, 9.508, 18.555], [7.982, 6.729, 19.046], [8.143, 1.211, 19.121], [4.759, 1.456, 19.07], [8.148, 10.472, 22.663], [8.231, 10.326, 20.583], [6.398, 5.258, 24.62], [2.426, 0.824, 16.539], [9.96, 7.417, 17.119], [9.839, 6.277, 20.932], [1.147, 10.473, 22.659], [1.135, 10.298, 20.627], [9.902, 8.069, 24.669], [2.928, 7.843, 19.244], [4.652, 9.218, 24.244], [1.146, 2.497, 22.852], [7.974, 5.31, 20.566], [9.441, 1.813, 16.621], [6.414, 1.173, 21.042], [9.931, 0.982, 21.091], [6.4, 6.631, 23.147], [4.649, 2.498, 22.854], [9.898, 6.633, 23.145], [6.399, 0.008, 24.622], [2.9, 0.01, 24.612], [8.96, 7.376, 14.552], [2.897, 2.82, 24.667], [6.326, 9.263, 20.224], [9.905, 7.689, 19.315], [2.812, 1.069, 21.043], [9.899, 2.819, 24.671], [2.966, 9.1, 20.808], [8.242, 3.869, 19.191], [9.92, 8.49, 15.707], [1.383, 4.984, 20.561], [6.311, 9.09, 15.263], [5.427, 4.127, 18.509], [0.976, 1.003, 18.907], [2.744, 6.05, 15.894], [8.276, 9.717, 15.459], [3.829, 1.21, 14.209], [4.575, 10.082, 15.308], [5.819, 9.303, 12.209], [9.806, 8.992, 20.828], [2.8, 7.381, 17.052], [6.49, 7.439, 16.503], [3.564, 6.209, 14.187], [4.805, 6.846, 19.023], [1.202, 6.144, 19.153], [6.58, 1.981, 17.251], [9.354, 3.662, 17.522], [3.764, 4.779, 16.546], [0.884, 3.105, 17.268], [1.116, 8.794, 19.081], [7.687, 6.115, 15.453], [0.849, 1.285, 17.207], [10.377, 4.979, 11.873], [1.15, 5.477, 15.754]]}, "structure_after_r2SCAN": {"cell_angstrom": [10.5, 10.5, 30.0], "elements": "Si Si Si O O O O O Si O O O O O O O O O Si O Si O O O Si O O O O O Si O Si O O Si Si O Si Si Si O O O Si O O O Si O O Si O Si Si O O O O O O O O Si O O O Si Si O Si Si Hf O O Hf Hf O Hf O O O O O O Hf O Hf O Hf Hf O O Hf Hf O O O O Hf O O Hf O O O O Hf Hf Hf O Hf O O O O O Hf O O O O O Hf O Hf Hf O Hf O O O Hf O Hf O O O O O Hf O O O O Mo Mo In O O Mo O In O O O O O O O O O In O O O In Mo O O", "tags": "10100011001001011011010010101011010110001111011001101101000110010101100012212221222112122222121212221112112111221111212111212122111122222121112111111111111111111111111111", "positions_angstrom": [[5.092, 8.088, 11.43], [5.356, 6.507, 5.946], [5.397, 1.832, 9.314], [4.18, 5.397, 5.785], [1.628, 4.806, 5.713], [1.114, 8.47, 7.88], [4.504, 2.793, 10.308], [4.952, 4.284, 12.51], [8.049, 5.33, 6.157], [6.78, 2.412, 8.61], [10.263, 1.113, 12.606], [6.089, 2.103, 6.094], [2.906, 4.525, 8.009], [2.237, 1.775, 13.144], [0.042, 10.028, 6.081], [8.672, 3.066, 11.612], [5.583, 6.844, 12.374], [6.75, 5.894, 5.352], [2.936, 5.614, 9.171], [1.501, 1.152, 10.585], [1.043, 8.726, 6.287], [5.532, 7.961, 9.874], [2.514, 9.02, 5.728], [9.442, 9.755, 8.414], [0.327, 1.711, 9.599], [4.476, 9.098, 7.632], [3.502, 8.346, 11.355], [7.927, 3.803, 6.666], [1.736, 9.8, 12.531], [8.487, 1.21, 6.863], [9.623, 4.086, 10.777], [6.117, 5.228, 14.558], [0.017, 8.71, 9.037], [2.502, 4.327, 11.848], [3.513, 2.834, 6.072], [1.335, 0.854, 12.213], [8.98, 1.455, 11.678], [0.571, 7.324, 5.627], [4.574, 1.642, 6.445], [4.758, 7.742, 8.466], [4.014, 4.047, 11.222], [9.426, 1.084, 10.163], [5.851, 0.584, 10.235], [5.281, 1.371, 12.722], [0.358, 5.767, 6.066], [0.226, 3.294, 9.877], [0.939, 8.9, 10.355], [5.62, 6.753, 7.528], [9.351, 6.058, 8.592], [1.548, 5.767, 9.965], [8.837, 5.0, 9.709], [4.083, 9.208, 6.051], [4.154, 5.29, 10.194], [1.409, 5.527, 11.566], [9.804, 0.37, 7.285], [9.622, 7.418, 9.386], [4.896, 7.964, 5.326], [0.142, 5.61, 7.687], [4.504, 1.344, 8.05], [7.714, 0.611, 12.149], [1.51, 7.019, 12.223], [0.369, 1.413, 7.99], [4.37, 0.25, 5.627], [5.095, 5.649, 13.366], [9.456, 5.36, 5.331], [0.563, 3.834, 19.953], [3.315, 7.041, 8.632], [1.9, 8.486, 11.605], [6.133, 0.406, 11.825], [8.207, 6.273, 7.478], [3.06, 4.377, 6.386], [7.349, 2.369, 7.074], [4.797, 10.54, 20.247], [10.205, 5.318, 24.338], [6.708, 8.125, 24.393], [6.778, 8.09, 18.374], [1.458, 9.276, 23.962], [10.207, 0.068, 24.339], [8.456, 4.026, 23.967], [3.209, 4.152, 20.044], [1.457, 7.806, 22.572], [1.455, 5.282, 22.38], [3.206, 5.318, 24.333], [4.735, 2.313, 15.706], [8.77, 9.255, 18.378], [3.207, 1.443, 22.863], [10.562, 10.185, 16.522], [8.459, 9.275, 23.966], [6.704, 2.876, 24.394], [6.706, 1.439, 22.869], [1.456, 4.026, 23.962], [8.454, 2.555, 22.58], [6.675, 6.515, 20.756], [3.208, 6.692, 22.864], [5.083, 5.325, 20.119], [4.965, 10.532, 22.381], [1.195, 8.473, 14.754], [3.208, 8.129, 24.389], [4.962, 5.283, 22.382], [4.957, 4.026, 23.964], [6.641, 4.018, 20.588], [3.317, 6.539, 20.695], [8.482, 0.383, 17.035], [8.457, 7.805, 22.578], [8.021, 4.417, 16.151], [6.606, 9.944, 17.115], [8.456, 5.279, 22.383], [6.865, 2.575, 19.181], [4.934, 0.615, 17.026], [5.923, 3.794, 16.344], [4.959, 7.807, 22.575], [10.204, 1.44, 22.866], [4.283, 9.607, 18.298], [8.308, 6.766, 18.773], [8.446, 1.262, 18.844], [5.087, 1.516, 18.817], [8.456, 10.53, 22.384], [8.536, 10.382, 20.308], [6.706, 5.316, 24.341], [2.659, 0.841, 16.156], [10.207, 7.466, 16.876], [10.157, 6.321, 20.662], [1.455, 10.532, 22.38], [1.439, 10.372, 20.348], [10.21, 8.128, 24.39], [3.209, 7.9, 19.0], [4.96, 9.276, 23.964], [1.454, 2.555, 22.572], [8.289, 5.358, 20.291], [9.718, 1.878, 16.349], [6.736, 1.234, 20.77], [10.237, 1.046, 20.798], [6.708, 6.69, 22.867], [4.957, 2.557, 22.574], [10.206, 6.691, 22.865], [6.707, 0.066, 24.342], [3.208, 0.069, 24.332], [9.212, 7.41, 14.308], [3.205, 2.878, 24.388], [6.607, 9.327, 19.937], [10.222, 7.747, 19.064], [3.106, 1.139, 20.751], [10.207, 2.878, 24.391], [3.27, 9.155, 20.561], [8.568, 3.916, 18.914], [10.168, 8.521, 15.463], [1.694, 5.043, 20.292], [6.556, 9.135, 15.011], [5.714, 4.199, 18.265], [1.278, 1.021, 18.585], [2.92, 6.05, 15.726], [8.514, 9.759, 15.198], [3.86, 1.202, 14.154], [4.809, 10.091, 15.122], [5.864, 9.316, 12.185], [10.099, 9.041, 20.57], [3.026, 7.412, 16.839], [6.772, 7.498, 16.268], [3.719, 6.246, 14.023], [5.096, 6.923, 18.755], [1.51, 6.222, 18.891], [6.893, 2.049, 16.98], [9.667, 3.757, 17.218], [3.964, 4.796, 16.358], [1.179, 3.136, 16.988], [1.409, 8.862, 18.826], [7.918, 6.16, 15.202], [1.108, 1.331, 16.896], [10.425, 4.974, 11.876], [1.321, 5.472, 15.598]]}, "run_times": ["melt and quench of 2 cells with the learned potential PET-MAD, 64 runs (170 atoms): 1,964 to 9,350 s each on 4 vCPUs (AMD EPYC, Intel Xeon).", "r²SCAN relaxation, 128 runs (170 atoms): 116 to 1,309 s each on 16 vCPUs (AMD EPYC, Intel Xeon).", "HSE06 single point, 4 runs (170 atoms): 805 to 995 s each on 16 vCPUs (Intel Xeon)."]}